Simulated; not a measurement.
{"formula": "Ca4Zr3TaN8", "space_group": "R-3m", "property": "electric field gradients and quadrupole couplings", "method": {"name": "r²SCAN", "program": "dft", "known_error": "In our tests on 74 crystals, 83 quadrupole couplings of various elements lay typically 10% from the measured ones, and within 25% four times in five, though small ones can be far off."}, "notes": ["The gradients are for atoms at rest. Vzz is the tensor's principal value of largest size. A coupling is the size of eQVzz/h, for the isotope's tabulated quadrupole moment Q (Stone, IAEA, INDC(NDS)-0833, 2021). A site's number counts its element's sites in the structure's order.", "Spin–orbit coupling is left out, which can move the gradients at and beside Ta. In our tests it moved some heavy elements' by next to nothing, and Bi's in Bi₂Se₃ by over half."], "caution": "Some of these results are doubtful; see the notes after them.", "structure": {"cell": {"a": 6.541, "c": 16.719}, "sites": [["Ca", "3a", 0, 0, 0], ["Ca", "9e", 0.5, 0, 0], ["Zr", "9d", 0.5, 0, 0.5], ["Ta", "3b", 0, 0, 0.5], ["N", "6c", 0, 0, 0.2383], ["N", "18h", 0.1609, 0.8391, 0.5709]], "relaxed_in": "r²SCAN", "starting_structure": "a calculated one from the Alexandria database"}, "values": {"sites": {"Ca1": {"Vzz_1e21_V_per_m2": -1.91, "asymmetry": 0.0, "isotope": "43Ca", "quadrupole_coupling_size_MHz": 1.88, "highest_NQR_line_MHz": 0.403}, "Ca2": {"Vzz_1e21_V_per_m2": -2.45, "asymmetry": 0.18, "isotope": "43Ca", "quadrupole_coupling_size_MHz": 2.41, "highest_NQR_line_MHz": 0.516}, "Zr": {"Vzz_1e21_V_per_m2": 3.48, "asymmetry": 0.84, "isotope": "91Zr", "quadrupole_coupling_size_MHz": 14.8, "highest_NQR_line_MHz": 4.02}, "Ta": {"Vzz_1e21_V_per_m2": 1.89, "asymmetry": 0.0, "isotope": "181Ta", "quadrupole_coupling_size_MHz": 145, "highest_NQR_line_MHz": 31.0}, "N1": {"Vzz_1e21_V_per_m2": 0.35, "asymmetry": 0.0, "Vzz_axis": "along c", "isotope": "14N", "quadrupole_coupling_size_MHz": 0.175, "highest_NQR_line_MHz": 0.131}, "N2": {"Vzz_1e21_V_per_m2": 0.77, "asymmetry": 0.2, "Vzz_axis": "towards a neighbouring Ta", "isotope": "14N", "quadrupole_coupling_size_MHz": 0.381, "highest_NQR_line_MHz": 0.305}}}, "ground_state": {"method": "r²SCAN", "program": "dft", "energy_above_hull_meV_per_atom": 0, "magnetic_order": "none"}, "notes_on_the_results": {"notes": ["By Löwdin's projections, N1's p orbital along the axis of Vzz holds 1.42 electrons, and the two across it 1.44 each on average; N2's p orbital along the axis of Vzz holds 1.42 electrons, and the two across it 1.43 each on average. These counts move charge from anions to cations, so they compare only between sites with like neighbours, and to about 0.03 electron. In our tests an imbalance of under 0.2 electron followed the gradient poorly.", "At Ca1, Ca2, Zr and Ta, a coarser mesh of k-points may change the gradient by up to a quarter, or by 0.04 × 10²¹ V/m² where it is small.", "Where the asymmetry is near 1, Vzz's sign and axis say little.", "The remaining notes are on the crystal's structure and ground state.", "The ground state's Fermi level lies about 0.9 eV above a gap of about 0.7 eV, with 1 electron between them for every 16 atoms."]}, "run_times": {"this_property": ["r²SCAN single point with electric field gradients (16 atoms, 1,024 k-points): 8 s on 16 vCPUs (AMD EPYC).", "r²SCAN single point with electric field gradients (16 atoms, 432 k-points): 20 s on 4 vCPUs (AMD EPYC).", "r²SCAN single point (16 atoms, 10×10×10 k-mesh): 18 s on 16 vCPUs (AMD EPYC).", "Together these used 8.3 vCPU-minutes."]}}